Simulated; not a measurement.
{"formula": "SiO2", "space_group": "C2/c", "property": "point defect", "of": {"defect": "As on Si's site", "site": ["Si", "8f", 0.216, 0.4081, 0.4588]}, "method": {"name": "r²SCAN supercell at one k-point, searched from several starting structures in PBEsol, corrected for its size, and set against HSE06's band edges", "program": "VASP 6.6.1, with our DFT code for the band edges and the permittivity, and pydefect 0.10.1 for the correction"}, "notes": ["Charges from +1 to −1 were calculated, in a supercell of 96 atoms whose images lie 11.3 Å apart. There, at one mean-value k-point, away from Γ, VASP relaxed twelve defect structures with PBEsol, and then, with r²SCAN, the best at each charge that the defect held. A relaxation stops, often at its first step in the second functional, once it is predicted to gain under 4 meV more in the first or 8 meV in the second, and that gain is counted. One that runs out of steps may have up to 50 meV left. The size correction (after Kumagai and Oba) uses a static permittivity of 5.0 to 5.2 by axis. Of two sites it is on the one that is lowest at a charge of +1, by 0.15 eV in PBEsol. Its other charges were started only there, and on another site its levels may differ.", "The remaining notes are on the crystal's structure and ground state.", "The measured crystal that matches it was made under high pressure, and may be only metastable at normal pressure.", "A real form can lie above another if it is made at high pressure or temperature. DFT can also misrank two forms, as r²SCAN puts rutile above anatase, and hcp Co above bcc.", "The gap in r²SCAN is typically 20 to 30% too narrow, by our tests."], "caution": "Some of these results are doubtful; see the notes after them.", "values": {"host_band_gap_eV": 7.71, "stable_charges": [1, 0, -1], "transition_levels": [{"charges": "+1/0", "above_valence_band_eV": 4.27, "below_conduction_band_eV": 3.44}, {"charges": "0/-1", "above_valence_band_eV": 4.27, "below_conduction_band_eV": 3.44}], "formation_energy_with_fermi_level_at_valence_band_top_eV": {"+1": -2.1, "0": 2.16, "-1": 6.43}, "formation_energy_with_fermi_level_in_mid_gap_eV": 1.75, "growth_for_these_energies": {"favours_the_defect": "most", "chemical_potentials_from_elements_at_0_K_eV": {"As": -1.51, "Si": -6.82}, "in_equilibrium_with": ["solid AsO₂ from the Materials Project"]}, "unpaired_electrons": {"+1": 0, "0": 1, "-1": 0}, "capture_of_a_carrier": {"charge_before": 0, "captures": "hole", "zero_phonon_line_eV": 4.27, "relaxation_energy_eV": 2.5, "mean_phonon_energy_meV": 65, "huang_rhys_factor": 38.7, "classical_barrier_to_nonradiative_capture_eV": 0.31, "emission_peak_if_radiative_eV": 1.76, "emission_width_at_300_K_eV": 1.03}}, "structure": {"cell": {"a": 7.148, "b": 12.396, "c": 7.134, "beta": 119.56}, "sites": [["Si", "8f", 0.1822, 0.1415, 0.0725], ["Si", "8f", 0.216, 0.4081, 0.4588], ["O", "4c", 0.25, 0.25, 0], ["O", "4e", 0, 0.3659, 0.25], ["O", "8f", 0.0759, 0.1261, 0.5606], ["O", "8f", 0.209, 0.4617, 0.977], ["O", "8f", 0.2343, 0.3536, 0.6721]], "relaxed_in": "r²SCAN", "starting_structure": "a measured one from the Crystallography Open Database"}, "ground_state": {"method": "r²SCAN", "program": "our DFT code", "energy_above_hull_meV_per_atom": 14, "magnetic_order": "none"}, "notes_on_the_results": {"notes": ["Aligned by the mean electrostatic potential, HSE06's valence-band top lies 0.88 eV below r²SCAN's, and its conduction-band bottom 0.29 eV above r²SCAN's, whose gap is 6.53 eV with the supercell's settings. Unless it is said below, a deep level stays put while those edges move, so its depth changes by that edge's shift.", "At a charge of +1, it has 4 O at 1.68 Å, where Si had 4 O at 1.62 Å. At a charge of 0, with one unpaired electron and 86% of the atoms' spin on one As and two O, it has 4 O at 1.74 to 1.87 Å, where Si had 4 O at 1.62 Å. At a charge of −1, it has 4 O at 1.79 to 2.06 Å, where Si had 4 O at 1.62 Å, and lies 0.4 Å off the site, and 2 O atoms have moved 0.7 to 0.9 Å off their sites.", "At a charge of 0 the defect can capture a hole from the valence-band top, which frees 4.27 eV. The atoms then move, by 4.3 amu^½ Å in mass-weighted distance, and give 2.50 eV to phonons, so the emission peaks at 1.76 eV. Of that relaxation, 0.37 eV is the correction for the cell's size, mostly for the ions' polarisation beyond it. The motion and its forces are only those within the cell. By the forces that set off that motion, the phonons' mean energy is 65 meV, and so the Huang–Rhys factor is 39. That makes the band 0.95 eV wide at half its height in the cold, and 1.03 eV at 300 K. The two states' parabolas cross 0.31 eV up, which is the classical barrier to capture without light. Any error in HSE06's gap passes into these energies. Stiff modes rule the phonons' mean energy, so the Huang–Rhys factor is a lower bound. The hole is taken from its band's edge, though by this method it first traps itself in this crystal, by 0.60 eV, which would lower the zero-phonon line by as much. In our tests in GaN, this method's emission peaks were 0.15 to 0.9 eV too low.", "At a charge of +1 at least one starting structure didn't settle, or rearranged the whole cell, and is left out.", "O₂ is taken as no richer than at 1000 K and 1 bar, and all else is at 0 K. With the Fermi level less than 2.10 eV above the valence-band top, or less than 1.27 eV below the conduction-band bottom, its energy is below zero, so it would form until it had pushed the Fermi level back.", "The charge 0 is stable by only 0.01 eV, which is within this method's error, so it may not be stable at all. Only the nearest neighbours are listed, so longer bonds may be left out. HSE06 often makes so wide a gap too narrow, by a few tenths of an eV or, in the widest, by over 2 eV, so levels may lie further from one edge or both than is given, and one just inside the true gap may be missed. The edges' error also passes into the formation energies of charged states, and of those with a shallow or localised carrier.", "The remaining notes are on the crystal's structure and ground state.", "The crystal lies 14 meV per atom above another structure of this formula, a measured one (COD 9005017) in space group P3_221."], "on_the_method": {"known_error": "Twenty donors' levels were 0.15 eV from measured ones on average, but the seven deeper than 0.1 eV were 0.4 off and the worst 1.4; formation energies were 0.5 eV off for Schottky and Frenkel pairs, nearly all in halides, and a like calculation of neutral oxygen vacancies was 0.8 eV off."}}, "run_times": {"this_property": ["Our DFT code, r²SCAN single point (24 atoms, 40 k-points): 9 s on 4 vCPUs (Intel Xeon Platinum 8488C).", "Our DFT code, HSE06 single point with band energies (24 atoms, 3×3×3 k-mesh, bands at 1 k-point): 50 s on 16 vCPUs (Intel Xeon).", "Our DFT code, r²SCAN single point with band energies (24 atoms, 4×4×4 k-mesh, bands at 4 k-points): 15 s on 4 vCPUs (Intel Xeon 6975P-C).", "Our DFT code, r²SCAN DFPT Γ-point phonons, permittivity and Born charges with their ground state (24 atoms, 40 k-points, further k-points of its own for the field's response): 2.4 min on 4 vCPUs (Intel Xeon 6975P-C).", "pydefect, finite-size charge corrections, 12 runs: 2 to 3 s each on 4 vCPUs (Intel Xeon), summing to 25 s.", "Its runs, timed or not, include those on the perfect crystal, and any on an element, but not those behind its hull of competing phases."]}}